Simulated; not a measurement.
{"formula": "YMg6Zr", "space_group": "P-6m2", "property": "optical response and colour of a metal", "method": {"name": "r²SCAN", "program": "dft", "known_error": "In our tests on 21 metals, its reflectance near 633 nm missed the measured one by 4 percentage points in the median, but by 19 to 28 in copper, TiN and AuAl₂, and in an earlier test by 38 in VN."}, "notes": ["The spectrum is that of independent particles, without local fields or spin–orbit coupling. The free electrons' damping isn't calculated, but taken as 0.1 eV. The transitions between bands are smeared by 0.1 eV, and their lifetimes, which would smooth peaks and dips, are left out.", "A reflectance is a flat surface's at normal incidence, and the colour is that of its mirror reflection in daylight. They and ε are means over polarisations. The film is free-standing and has that mean ε, and the sunlight is AM1.5G. The sphere is far smaller than the wavelength, and a value for a range is a mean over photon energy.", "The lowest plasmon is taken as the first energy at which ε₁ rises through zero with an ε₂ under 2, or under 5 if that zero is sharp. The strongest peak of energy loss can lie far higher. Over 8 eV ε₁ often grazes zero, so the plasmon can be many eV wide, and another zero could have counted. Its energy hasn't been tested against measurement."], "caution": "The crystal's structure or ground state is in some doubt; see the notes after the results.", "structure": {"cell": {"a": 6.492, "c": 5.104}, "sites": [["Y", "1a", 0, 0, 0], ["Mg", "3j", 0.4978, 0.5022, 0], ["Mg", "3k", 0.829, 0.171, 0.5], ["Zr", "1d", "1/3", "2/3", 0.5]], "relaxed_in": "r²SCAN", "starting_structure": "a calculated one from the Alexandria database"}, "values": {"unscreened_plasma_energy_of_free_electrons_eV": 2.89, "least_unscreened_plasma_energy_over_polarisations_eV": 2.72, "polarisation_of_plasmon_and_onset": "none, as they are those of the mean ε", "lowest_plasmon_eV": 12.08, "interband_onset_eV": null, "reflectance_percent": {"450 nm": 58, "550 nm": 59, "633 nm": 62, "650 nm": 62}, "permittivity_at_633_nm": {"ε1": -6.4, "ε2": 21}, "interband_ε2": {"0.5 eV": 57, "0.75 eV": 46, "1 eV": 40, "1.25 eV": 23, "1.5 eV": 21, "2 eV": 19, "3 eV": 9.5, "5 eV": 6.4}, "plasmonic_quality_−ε1/ε2_at_633_nm": 0.31, "colour_CIELAB": {"L*": 81, "a*": 0, "b*": 2, "C*": 2}, "sunlight_absorbed_by_an_opaque_piece_percent": 40, "daylight_through_a_10_nm_film_percent": 24, "width_of_hyperbolic_range_eV": 0.0, "absorption_of_a_small_sphere_in_water_um2_per_um3": {"400 to 700 nm": 18, "700 to 1350 nm": 5.6}, "mean_interband_ε2_from_800_to_2500_nm": 36}, "ground_state": {"method": "r²SCAN", "program": "dft", "energy_above_hull_meV_per_atom": 43, "magnetic_order": "none"}, "notes_on_the_results": {"notes": ["The free electrons' plasma energy is 2.89 eV (3.0 across c and 2.7 along c). The mean ε₁ first rises through zero at 1.42 eV, but with an ε₂ of 20 that is too damped to count as a plasmon. The lowest zero that is sharp, or has little loss, is the plasmon at 12.08 eV.", "Up to 8 eV, the mean ε₂ of the transitions between bands has a local peak of 26 at 1.8 eV. It is already over 1 at 0.3 eV, the lowest energy that is looked at, so no onset is given. A clear window, in which it stays under 1 just above the plasmon, is looked for only where the plasmon lies under 5 eV.", "At 633 nm, by axis, ε is −1.9 + 22i across c and −15 + 19i along c. Depending on the polarisation, it reflects 57% across c and 71% along c, a contrast of 15 points by the unrounded values.", "The absorption of a small sphere of it in water has no strong, clear peak between 0.5 and 5 eV, but rises to 83 μm² per μm³ by 5 eV. The sphere's plasmon needs ε₁ near −3.5 and a small ε₂.", "From 1.54 eV to 1.87 eV, ε₁ is negative for one polarisation and positive for another, and that is the widest of several such stretches. But to count as hyperbolic it has to be larger in size than ε₂ in both, and no such range is 0.05 eV wide. Within that stretch it comes nearest at 1.70 eV, where ε is 3.4 + 22i across c and −5.2 + 33i along c.", "The remaining notes are on the crystal's structure and ground state.", "Another structure of this formula, one from the Materials Project in space group P4/mmm, lies 23 meV per atom below the crystal."]}, "run_times": {"this_property": ["r²SCAN single point with independent-particle optics (8 atoms, 441 k-points, 107 bands, k·p interpolation between the k-points): 1.7 min on 4 vCPUs (Intel Xeon)."]}}